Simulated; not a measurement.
{"series": "A molecule breaks one of a surface atom's bonds (the etchant: H₂O; the proton's relay: none; the surface: Si(111), with one H on each top Si atom; the site: 1; the bond: to *Si (a back bond); the atom's bonds to the solid: 1; the added atom: Ge)", "what_changes": "the atom's end groups", "about": "These values are gathered from the members' own records, and the series may have further members that aren't given here. A pair of members is compared in the methods that have both. The methods disagree on it if two put it in opposite orders, each by more than any stated margin, and it's otherwise too close to tell if one is within that margin. Signs are counted likewise. A percentage is null where the mean size is within the margin. Agreement between methods doesn't show that they're right.", "quantities": [{"quantity": "the barrier from the lowest earlier minimum on the surface to the saddle, in eV", "methods_and_checks": ["Plane-wave PAW DFT on slabs in the DFT code, with no zero-point terms. A learned potential proposed the structures, r²SCAN+rVV10 converged them, and any other method is a single point on those. Where 17 saddles from the same search were set against experiments, mostly for small molecules on silicon and metals, r²SCAN+rVV10's energy from the gas was off by 0.38 eV on average (70% of their mean size), and too low in 16. Against seven measured activation energies of eliminations from silanes, halodisilanes and germanes in the gas, r²SCAN+rVV10 with zero-point terms was off by 0.18 eV on average (8%), and missed our mark on the changes between like reactions (0.28 eV off, or about 100% of their mean size). On those molecules ωB97M-V (7%) and CCSD(T) (5%) met our marks. The highest step of one atom's removal didn't predict the measured activation energies of eight whole etches of Si and SiO₂, and missed our mark. Three of those, all by halogens or their atoms, had a stage for which no path to a stable product was found, and the other five were off by 0.8 eV on average (about 80%). RPBE has no dispersion term, so can put a state that dispersion binds, as it does a large adsorbed molecule, far too high. The methods' agreement is therefore also counted without it. A value “on a cluster” is a hybrid's on the slab, corrected to the named method on a cluster that is cut from it, and so isn't independent of that hybrid's."], "members": [{"member": "(OH)₃", "r²SCAN+rVV10": 1.92, "CCSD(T) on a cluster": 2.17, "HSE06-D3(BJ)": 1.96, "rev-vdW-DF2": 1.94, "RPBE": 1.9, "ωB97M-V": 2.11}, {"member": "H(OH)₂", "r²SCAN+rVV10": 1.76, "CCSD(T) on a cluster": 1.98, "HSE06-D3(BJ)": 1.76, "rev-vdW-DF2": 1.72, "RPBE": 1.69, "ωB97M-V": 1.9}, {"member": "HF₂", "r²SCAN+rVV10": 1.91, "CCSD(T) on a cluster": 2.18, "HSE06-D3(BJ)": 1.97, "rev-vdW-DF2": 1.85, "RPBE": 1.82, "ωB97M-V": 2.15}], "agreement": {"margin": 0.03, "all methods but CCSD(T) on a cluster and RPBE": {"on_each_member's_sign": {"agree": 3, "disagree": 0}, "on_each_pair's_order": {"agree": 2, "disagree": 1}}, "all methods": {"on_each_member's_sign": {"agree": 3, "disagree": 0}, "on_each_pair's_order": {"agree": 2, "disagree": 1}}, "HSE06-D3(BJ) against r²SCAN+rVV10": {"on_each_member's_sign": {"agree": 3, "disagree": 0}, "on_each_pair's_order": {"agree": 2, "disagree": 0, "too_close_to_tell": 1}, "mean_difference": 0.0333, "mean_absolute_difference_as_percent_of_the_mean_size": 1.8, "mean_absolute_difference_in_changes_between_members_as_percent_of_their_mean_size": 37.5}, "rev-vdW-DF2 against r²SCAN+rVV10": {"on_each_member's_sign": {"agree": 3, "disagree": 0}, "on_each_pair's_order": {"agree": 2, "disagree": 0, "too_close_to_tell": 1}, "mean_difference": -0.0267, "mean_absolute_difference_as_percent_of_the_mean_size": 2.1, "mean_absolute_difference_in_changes_between_members_as_percent_of_their_mean_size": 50.0}, "ωB97M-V against r²SCAN+rVV10": {"on_each_member's_sign": {"agree": 3, "disagree": 0}, "on_each_pair's_order": {"agree": 2, "disagree": 0, "too_close_to_tell": 1}, "mean_difference": 0.19, "mean_absolute_difference_as_percent_of_the_mean_size": 10.2, "mean_absolute_difference_in_changes_between_members_as_percent_of_their_mean_size": 62.5}, "CCSD(T) on a cluster against r²SCAN+rVV10": {"on_each_member's_sign": {"agree": 3, "disagree": 0}, "on_each_pair's_order": {"agree": 2, "disagree": 0, "too_close_to_tell": 1}, "mean_difference": 0.247, "mean_absolute_difference_as_percent_of_the_mean_size": 13.2, "mean_absolute_difference_in_changes_between_members_as_percent_of_their_mean_size": 31.3}, "RPBE against r²SCAN+rVV10": {"on_each_member's_sign": {"agree": 3, "disagree": 0}, "on_each_pair's_order": {"agree": 2, "disagree": 0, "too_close_to_tell": 1}, "mean_difference": -0.06, "mean_absolute_difference_as_percent_of_the_mean_size": 3.2, "mean_absolute_difference_in_changes_between_members_as_percent_of_their_mean_size": 43.7}}}, {"quantity": "the largest rise on the whole way from the reactants to the products, any desorption included, in eV", "methods_and_checks": ["Plane-wave PAW DFT on slabs in the DFT code, with no zero-point terms. A learned potential proposed the structures, r²SCAN+rVV10 converged them, and any other method is a single point on those. Where 17 saddles from the same search were set against experiments, mostly for small molecules on silicon and metals, r²SCAN+rVV10's energy from the gas was off by 0.38 eV on average (70% of their mean size), and too low in 16. Against seven measured activation energies of eliminations from silanes, halodisilanes and germanes in the gas, r²SCAN+rVV10 with zero-point terms was off by 0.18 eV on average (8%), and missed our mark on the changes between like reactions (0.28 eV off, or about 100% of their mean size). On those molecules ωB97M-V (7%) and CCSD(T) (5%) met our marks. The highest step of one atom's removal didn't predict the measured activation energies of eight whole etches of Si and SiO₂, and missed our mark. Three of those, all by halogens or their atoms, had a stage for which no path to a stable product was found, and the other five were off by 0.8 eV on average (about 80%). RPBE has no dispersion term, so can put a state that dispersion binds, as it does a large adsorbed molecule, far too high. The methods' agreement is therefore also counted without it. A value “on a cluster” is a hybrid's on the slab, corrected to the named method on a cluster that is cut from it, and so isn't independent of that hybrid's."], "members": [{"member": "(OH)₃", "r²SCAN+rVV10": 1.92, "CCSD(T) on a cluster": 2.17, "HSE06-D3(BJ)": 1.96, "rev-vdW-DF2": 1.94, "RPBE": 1.9, "ωB97M-V": 2.11}, {"member": "H(OH)₂", "r²SCAN+rVV10": 1.76, "CCSD(T) on a cluster": 1.98, "HSE06-D3(BJ)": 1.76, "rev-vdW-DF2": 1.72, "RPBE": 1.69, "ωB97M-V": 1.9}, {"member": "HF₂", "r²SCAN+rVV10": 1.91, "CCSD(T) on a cluster": 2.18, "HSE06-D3(BJ)": 1.97, "rev-vdW-DF2": 1.85, "RPBE": 1.95, "ωB97M-V": 2.15}], "agreement": {"margin": 0.03, "all methods but CCSD(T) on a cluster and RPBE": {"on_each_member's_sign": {"agree": 3, "disagree": 0}, "on_each_pair's_order": {"agree": 2, "disagree": 1}}, "all methods": {"on_each_member's_sign": {"agree": 3, "disagree": 0}, "on_each_pair's_order": {"agree": 2, "disagree": 1}}, "HSE06-D3(BJ) against r²SCAN+rVV10": {"on_each_member's_sign": {"agree": 3, "disagree": 0}, "on_each_pair's_order": {"agree": 2, "disagree": 0, "too_close_to_tell": 1}, "mean_difference": 0.0333, "mean_absolute_difference_as_percent_of_the_mean_size": 1.8, "mean_absolute_difference_in_changes_between_members_as_percent_of_their_mean_size": 37.5}, "rev-vdW-DF2 against r²SCAN+rVV10": {"on_each_member's_sign": {"agree": 3, "disagree": 0}, "on_each_pair's_order": {"agree": 2, "disagree": 0, "too_close_to_tell": 1}, "mean_difference": -0.0267, "mean_absolute_difference_as_percent_of_the_mean_size": 2.1, "mean_absolute_difference_in_changes_between_members_as_percent_of_their_mean_size": 50.0}, "ωB97M-V against r²SCAN+rVV10": {"on_each_member's_sign": {"agree": 3, "disagree": 0}, "on_each_pair's_order": {"agree": 2, "disagree": 0, "too_close_to_tell": 1}, "mean_difference": 0.19, "mean_absolute_difference_as_percent_of_the_mean_size": 10.2, "mean_absolute_difference_in_changes_between_members_as_percent_of_their_mean_size": 62.5}, "CCSD(T) on a cluster against r²SCAN+rVV10": {"on_each_member's_sign": {"agree": 3, "disagree": 0}, "on_each_pair's_order": {"agree": 2, "disagree": 0, "too_close_to_tell": 1}, "mean_difference": 0.247, "mean_absolute_difference_as_percent_of_the_mean_size": 13.2, "mean_absolute_difference_in_changes_between_members_as_percent_of_their_mean_size": 31.3}, "RPBE against r²SCAN+rVV10": {"on_each_member's_sign": {"agree": 3, "disagree": 0}, "on_each_pair's_order": {"agree": 2, "disagree": 0, "too_close_to_tell": 1}, "mean_difference": -0.0167, "mean_absolute_difference_as_percent_of_the_mean_size": 2.3, "mean_absolute_difference_in_changes_between_members_as_percent_of_their_mean_size": 68.8}}}, {"quantity": "the saddle's energy from the gas, in eV", "methods_and_checks": ["Plane-wave PAW DFT on slabs in the DFT code, with no zero-point terms. A learned potential proposed the structures, r²SCAN+rVV10 converged them, and any other method is a single point on those. Where 17 saddles from the same search were set against experiments, mostly for small molecules on silicon and metals, r²SCAN+rVV10's energy from the gas was off by 0.38 eV on average (70% of their mean size), and too low in 16. Against seven measured activation energies of eliminations from silanes, halodisilanes and germanes in the gas, r²SCAN+rVV10 with zero-point terms was off by 0.18 eV on average (8%), and missed our mark on the changes between like reactions (0.28 eV off, or about 100% of their mean size). On those molecules ωB97M-V (7%) and CCSD(T) (5%) met our marks. The highest step of one atom's removal didn't predict the measured activation energies of eight whole etches of Si and SiO₂, and missed our mark. Three of those, all by halogens or their atoms, had a stage for which no path to a stable product was found, and the other five were off by 0.8 eV on average (about 80%). RPBE has no dispersion term, so can put a state that dispersion binds, as it does a large adsorbed molecule, far too high. The methods' agreement is therefore also counted without it. A value “on a cluster” is a hybrid's on the slab, corrected to the named method on a cluster that is cut from it, and so isn't independent of that hybrid's."], "members": [{"member": "(OH)₃", "r²SCAN+rVV10": 1.42, "CCSD(T) on a cluster": 1.72, "HSE06-D3(BJ)": 1.5, "rev-vdW-DF2": 1.48, "RPBE": 1.7, "ωB97M-V": 1.65}, {"member": "H(OH)₂", "r²SCAN+rVV10": 1.34, "CCSD(T) on a cluster": 1.61, "HSE06-D3(BJ)": 1.38, "rev-vdW-DF2": 1.36, "RPBE": 1.59, "ωB97M-V": 1.52}, {"member": "HF₂", "r²SCAN+rVV10": 1.61, "CCSD(T) on a cluster": 1.93, "HSE06-D3(BJ)": 1.74, "rev-vdW-DF2": 1.63, "RPBE": 1.95, "ωB97M-V": 1.86}], "agreement": {"margin": 0.03, "all methods but CCSD(T) on a cluster and RPBE": {"on_each_member's_sign": {"agree": 3, "disagree": 0}, "on_each_pair's_order": {"agree": 3, "disagree": 0}}, "all methods": {"on_each_member's_sign": {"agree": 3, "disagree": 0}, "on_each_pair's_order": {"agree": 3, "disagree": 0}}, "HSE06-D3(BJ) against r²SCAN+rVV10": {"on_each_member's_sign": {"agree": 3, "disagree": 0}, "on_each_pair's_order": {"agree": 3, "disagree": 0}, "mean_difference": 0.0833, "mean_absolute_difference_as_percent_of_the_mean_size": 5.7, "mean_absolute_difference_in_changes_between_members_as_percent_of_their_mean_size": 33.3}, "rev-vdW-DF2 against r²SCAN+rVV10": {"on_each_member's_sign": {"agree": 3, "disagree": 0}, "on_each_pair's_order": {"agree": 3, "disagree": 0}, "mean_difference": 0.0333, "mean_absolute_difference_as_percent_of_the_mean_size": 2.3, "mean_absolute_difference_in_changes_between_members_as_percent_of_their_mean_size": 14.8}, "ωB97M-V against r²SCAN+rVV10": {"on_each_member's_sign": {"agree": 3, "disagree": 0}, "on_each_pair's_order": {"agree": 3, "disagree": 0}, "mean_difference": 0.22, "mean_absolute_difference_as_percent_of_the_mean_size": 15.1, "mean_absolute_difference_in_changes_between_members_as_percent_of_their_mean_size": 25.9}, "CCSD(T) on a cluster against r²SCAN+rVV10": {"on_each_member's_sign": {"agree": 3, "disagree": 0}, "on_each_pair's_order": {"agree": 3, "disagree": 0}, "mean_difference": 0.297, "mean_absolute_difference_as_percent_of_the_mean_size": 20.4, "mean_absolute_difference_in_changes_between_members_as_percent_of_their_mean_size": 18.5}, "RPBE against r²SCAN+rVV10": {"on_each_member's_sign": {"agree": 3, "disagree": 0}, "on_each_pair's_order": {"agree": 3, "disagree": 0}, "mean_difference": 0.29, "mean_absolute_difference_as_percent_of_the_mean_size": 19.9, "mean_absolute_difference_in_changes_between_members_as_percent_of_their_mean_size": 33.3}}}, {"quantity": "the adsorption energy, in eV", "methods_and_checks": ["Plane-wave PAW DFT on slabs in the DFT code, with no zero-point terms. A learned potential proposed the structures, r²SCAN+rVV10 converged them, and any other method is a single point on those. Where 17 saddles from the same search were set against experiments, mostly for small molecules on silicon and metals, r²SCAN+rVV10's energy from the gas was off by 0.38 eV on average (70% of their mean size), and too low in 16. Against seven measured activation energies of eliminations from silanes, halodisilanes and germanes in the gas, r²SCAN+rVV10 with zero-point terms was off by 0.18 eV on average (8%), and missed our mark on the changes between like reactions (0.28 eV off, or about 100% of their mean size). On those molecules ωB97M-V (7%) and CCSD(T) (5%) met our marks. The highest step of one atom's removal didn't predict the measured activation energies of eight whole etches of Si and SiO₂, and missed our mark. Three of those, all by halogens or their atoms, had a stage for which no path to a stable product was found, and the other five were off by 0.8 eV on average (about 80%). RPBE has no dispersion term, so can put a state that dispersion binds, as it does a large adsorbed molecule, far too high. The methods' agreement is therefore also counted without it. A value “on a cluster” is a hybrid's on the slab, corrected to the named method on a cluster that is cut from it, and so isn't independent of that hybrid's."], "members": [{"member": "(OH)₃", "r²SCAN+rVV10": -0.5, "CCSD(T) on a cluster": -0.45, "HSE06-D3(BJ)": -0.46, "rev-vdW-DF2": -0.45, "RPBE": -0.19, "ωB97M-V": -0.46}, {"member": "H(OH)₂", "r²SCAN+rVV10": -0.42, "CCSD(T) on a cluster": -0.37, "HSE06-D3(BJ)": -0.38, "rev-vdW-DF2": -0.37, "RPBE": -0.1, "ωB97M-V": -0.38}, {"member": "HF₂", "r²SCAN+rVV10": -0.3, "CCSD(T) on a cluster": -0.25, "HSE06-D3(BJ)": -0.22, "rev-vdW-DF2": -0.22, "RPBE": 0.13, "ωB97M-V": -0.29}], "agreement": {"margin": 0.03, "all methods but CCSD(T) on a cluster and RPBE": {"on_each_member's_sign": {"agree": 3, "disagree": 0}, "on_each_pair's_order": {"agree": 3, "disagree": 0}}, "all methods": {"on_each_member's_sign": {"agree": 2, "disagree": 1}, "on_each_pair's_order": {"agree": 3, "disagree": 0}}, "HSE06-D3(BJ) against r²SCAN+rVV10": {"on_each_member's_sign": {"agree": 3, "disagree": 0}, "on_each_pair's_order": {"agree": 3, "disagree": 0}, "mean_difference": 0.0533, "mean_absolute_difference_as_percent_of_the_mean_size": 13.1, "mean_absolute_difference_in_changes_between_members_as_percent_of_their_mean_size": 20.0}, "rev-vdW-DF2 against r²SCAN+rVV10": {"on_each_member's_sign": {"agree": 3, "disagree": 0}, "on_each_pair's_order": {"agree": 3, "disagree": 0}, "mean_difference": 0.06, "mean_absolute_difference_as_percent_of_the_mean_size": 14.8, "mean_absolute_difference_in_changes_between_members_as_percent_of_their_mean_size": 15.0}, "ωB97M-V against r²SCAN+rVV10": {"on_each_member's_sign": {"agree": 3, "disagree": 0}, "on_each_pair's_order": {"agree": 3, "disagree": 0}, "mean_difference": 0.03, "mean_absolute_difference_as_percent_of_the_mean_size": 7.4, "mean_absolute_difference_in_changes_between_members_as_percent_of_their_mean_size": 15.0}, "CCSD(T) on a cluster against r²SCAN+rVV10": {"on_each_member's_sign": {"agree": 3, "disagree": 0}, "on_each_pair's_order": {"agree": 3, "disagree": 0}, "mean_difference": 0.05, "mean_absolute_difference_as_percent_of_the_mean_size": 12.3, "mean_absolute_difference_in_changes_between_members_as_percent_of_their_mean_size": 0.0}, "RPBE against r²SCAN+rVV10": {"on_each_member's_sign": {"agree": 2, "disagree": 1}, "on_each_pair's_order": {"agree": 3, "disagree": 0}, "mean_difference": 0.353, "mean_absolute_difference_as_percent_of_the_mean_size": 86.9, "mean_absolute_difference_in_changes_between_members_as_percent_of_their_mean_size": 60.0}}}, {"quantity": "the reaction energy, in eV", "methods_and_checks": ["Plane-wave PAW DFT on slabs in the DFT code, with no zero-point terms. A learned potential proposed the structures, r²SCAN+rVV10 converged them, and any other method is a single point on those. Where 17 saddles from the same search were set against experiments, mostly for small molecules on silicon and metals, r²SCAN+rVV10's energy from the gas was off by 0.38 eV on average (70% of their mean size), and too low in 16. Against seven measured activation energies of eliminations from silanes, halodisilanes and germanes in the gas, r²SCAN+rVV10 with zero-point terms was off by 0.18 eV on average (8%), and missed our mark on the changes between like reactions (0.28 eV off, or about 100% of their mean size). On those molecules ωB97M-V (7%) and CCSD(T) (5%) met our marks. The highest step of one atom's removal didn't predict the measured activation energies of eight whole etches of Si and SiO₂, and missed our mark. Three of those, all by halogens or their atoms, had a stage for which no path to a stable product was found, and the other five were off by 0.8 eV on average (about 80%). RPBE has no dispersion term, so can put a state that dispersion binds, as it does a large adsorbed molecule, far too high. The methods' agreement is therefore also counted without it. A value “on a cluster” is a hybrid's on the slab, corrected to the named method on a cluster that is cut from it, and so isn't independent of that hybrid's."], "members": [{"member": "(OH)₃", "r²SCAN+rVV10": 0.21, "CCSD(T) on a cluster": 0.21, "HSE06-D3(BJ)": 0.43, "rev-vdW-DF2": 0.33, "RPBE": -0.05, "ωB97M-V": 0.24}, {"member": "H(OH)₂", "r²SCAN+rVV10": 0.1, "CCSD(T) on a cluster": 0.12, "HSE06-D3(BJ)": 0.33, "rev-vdW-DF2": 0.19, "RPBE": -0.14, "ωB97M-V": 0.12}, {"member": "HF₂", "r²SCAN+rVV10": 0.12, "CCSD(T) on a cluster": 0.1, "HSE06-D3(BJ)": 0.32, "rev-vdW-DF2": 0.21, "RPBE": -0.04, "ωB97M-V": 0.13}], "agreement": {"margin": 0.03, "all methods but CCSD(T) on a cluster and RPBE": {"on_each_member's_sign": {"agree": 3, "disagree": 0}, "on_each_pair's_order": {"agree": 2, "disagree": 0, "too_close_to_tell": 1}}, "all methods": {"on_each_member's_sign": {"agree": 0, "disagree": 3}, "on_each_pair's_order": {"agree": 1, "disagree": 0, "too_close_to_tell": 2}}, "HSE06-D3(BJ) against r²SCAN+rVV10": {"on_each_member's_sign": {"agree": 3, "disagree": 0}, "on_each_pair's_order": {"agree": 2, "disagree": 0, "too_close_to_tell": 1}, "mean_difference": 0.217, "mean_absolute_difference_as_percent_of_the_mean_size": 151.2, "mean_absolute_difference_in_changes_between_members_as_percent_of_their_mean_size": 27.3}, "rev-vdW-DF2 against r²SCAN+rVV10": {"on_each_member's_sign": {"agree": 3, "disagree": 0}, "on_each_pair's_order": {"agree": 2, "disagree": 0, "too_close_to_tell": 1}, "mean_difference": 0.1, "mean_absolute_difference_as_percent_of_the_mean_size": 69.8, "mean_absolute_difference_in_changes_between_members_as_percent_of_their_mean_size": 27.3}, "ωB97M-V against r²SCAN+rVV10": {"on_each_member's_sign": {"agree": 3, "disagree": 0}, "on_each_pair's_order": {"agree": 2, "disagree": 0, "too_close_to_tell": 1}, "mean_difference": 0.02, "mean_absolute_difference_as_percent_of_the_mean_size": 14.0, "mean_absolute_difference_in_changes_between_members_as_percent_of_their_mean_size": 18.2}, "CCSD(T) on a cluster against r²SCAN+rVV10": {"on_each_member's_sign": {"agree": 3, "disagree": 0}, "on_each_pair's_order": {"agree": 2, "disagree": 0, "too_close_to_tell": 1}, "mean_difference": 0.0, "mean_absolute_difference_as_percent_of_the_mean_size": 9.3, "mean_absolute_difference_in_changes_between_members_as_percent_of_their_mean_size": 36.4}, "RPBE against r²SCAN+rVV10": {"on_each_member's_sign": {"agree": 0, "disagree": 3}, "on_each_pair's_order": {"agree": 1, "disagree": 0, "too_close_to_tell": 2}, "mean_difference": -0.22, "mean_absolute_difference_as_percent_of_the_mean_size": 153.5, "mean_absolute_difference_in_changes_between_members_as_percent_of_their_mean_size": 90.9}}}]}